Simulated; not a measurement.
{"formula": "Mg2RhAu4", "space_group": "I4/mmm", "property": "electric field gradients and quadrupole couplings", "method": {"name": "r²SCAN", "program": "dft", "known_error": "These runs use's own PAW data, which differ from the ground state's."}, "notes": ["The gradients are for atoms at rest. Vzz is the tensor's principal value of largest size. A coupling is the size of eQVzz/h, for the isotope's tabulated quadrupole moment Q (Stone, IAEA, INDC(NDS)-0833, 2021).", "Spin–orbit coupling is left out, which can move the gradients at and beside Au. In our tests it moved some heavy elements' by next to nothing, and Bi's in Bi₂Se₃ by over half."], "caution": "Some of these results are doubtful; see the notes after them.", "structure": {"cell": {"a": 5.544, "c": 8.207}, "sites": [["Mg", "4c", 0, 0.5, 0], ["Rh", "2a", 0, 0, 0], ["Au", "8f", 0.25, 0.25, 0.25]], "relaxed_in": "r²SCAN", "starting_structure": "a calculated one from the Alexandria database"}, "values": {"sites": {"Mg": {"Vzz_1e21_V_per_m2": 1.83, "asymmetry": 0.87, "isotope": "25Mg", "quadrupole_coupling_size_MHz": 8.81, "highest_NQR_line_MHz": 2.38}, "Rh": {"Vzz_1e21_V_per_m2": -1.43, "asymmetry": 0.0}, "Au": {"Vzz_1e21_V_per_m2": -25.9, "asymmetry": 0.76, "Vzz_axis": "at 54° to its shortest bond (to Au)", "isotope": "197Au", "quadrupole_coupling_size_MHz": 342, "highest_NQR_line_MHz": 187}}}, "ground_state": {"method": "r²SCAN", "program": "dft", "energy_above_hull_meV_per_atom": 31, "magnetic_order": "none"}, "notes_on_the_results": {"notes": ["By Löwdin's projections in the DFT code, Au's d orbitals hold 9.77 electrons, and dxy + dx²−y² − (dxz + dyz)/2 − dz² is +0.04, with z along the axis of Vzz. These counts move charge from anions to cations, so they compare only between sites with like neighbours, and to about 0.03 electron. A positive imbalance makes Vzz more positive, but uneven p orbitals, which aren't counted, often outweigh it.", "The gradient at Au is less sure than the known error says. Those of linear gold(I) were 11 to 38% too small, and those of square-planar gold(III) up to 1.9 mm/s off, most of all where the measured one is near zero.", "At Mg and Rh, a coarser mesh of k-points may change the gradient by up to a quarter, or by 0.04 × 10²¹ V/m² where it is small.", "Where the asymmetry is near 1, Vzz's sign and axis say little."]}, "run_times": {"this_property": ["r²SCAN single point with electric field gradients (7 atoms, 15×15×15 k-mesh): 94 s on 4 vCPUs (Intel Xeon).", "r²SCAN single point with electric field gradients on a coarser k-mesh as a check (7 atoms, 1,600 k-points): 16 s on 4 vCPUs (AMD EPYC).", "r²SCAN single point (7 atoms, 9×9×9 k-mesh): 16 s on 4 vCPUs (AMD EPYC).", "Together these used 8.4 vCPU-minutes."]}}